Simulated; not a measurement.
{"formula": "Si2ON2", "space_group": "Cmc2_1", "property": "point defect", "of": {"defect": "Na on Si's site"}, "method": {"name": "DD-RSH-CAM supercell at one k-point, with the atoms relaxed from where r²SCAN left them after a search in PBEsol, and corrected for its size, with r²SCAN's changes of energy in a larger supercell of 160 atoms", "program": "VASP 6.6.1, with our DFT code for the band gap and the permittivities, and pydefect 0.10.1 for the correction", "known_error": "This sort of defect wasn't checked systematically, but donors' levels deeper than 0.1 eV were 0.4 eV from measured ones on average, and anion vacancies' 0.2 eV; those tests had no larger supercell and no relaxation in the hybrid. This method failed a later check on impurities of many sorts, though it would have passed without the cases in Ge. It missed 6 of 24 measured levels, and we allowed at most a fifth. With each missed one put at a band edge, it was off by 19% of the gap on average, and a guess of mid-gap by 28%. That leaves out 82 more, which it hadn't settled or hadn't been run for. Of the 17 in hosts other than Ge it missed 3, and was off by 14%, against that guess's 25%."}, "notes": ["Charges from +3 to −3 were calculated, in a supercell of 80 atoms whose images lie 10.5 Å apart. There, at one mean-value k-point, away from Γ, VASP relaxed 66 defect structures with PBEsol, and then, with r²SCAN, the best at each charge that the defect held. A relaxation stops, often at its first step in the second functional, once it is predicted to gain under 4 meV more in the first or 8 meV in the second, and that gain is counted. One that runs out of steps may have up to 50 meV left. The size correction (after Kumagai and Oba) uses a static permittivity of 5.3 to 6.4 by axis.", "The remaining notes are on the crystal's structure and ground state.", "The gap in r²SCAN is typically 20 to 30% too narrow, by our tests."], "caution": "Some of these results are doubtful; see the notes after them.", "values": {"host_band_gap_eV": 8.13, "stable_charges": [3, 1, -1, -2, -3], "further_charges_may_be_stable": true, "transition_levels": [{"charges": "+3/+1", "above_valence_band_eV": 2.17, "below_conduction_band_eV": 5.97}, {"charges": "+1/-1", "above_valence_band_eV": 3.06, "below_conduction_band_eV": 5.07}, {"charges": "-1/-2", "above_valence_band_eV": 3.57, "below_conduction_band_eV": 4.56}, {"charges": "-2/-3", "above_valence_band_eV": 4.21, "below_conduction_band_eV": 3.92}], "capture_of_a_carrier": {"charge_before": -2, "captures": "electron", "zero_phonon_line_eV": 3.92, "relaxation_energy_eV": 1.73, "mean_phonon_energy_meV": 79, "huang_rhys_factor": null, "classical_barrier_to_nonradiative_capture_eV": 0.69, "emission_peak_if_radiative_eV": 2.19, "emission_width_at_300_K_eV": 0.91}}, "structure": {"cell": {"a": 8.885, "b": 5.501, "c": 4.856}, "sites": [["Si", "8b", 0.1768, 0.1506, 0], ["O", "4a", 0, 0.2108, 0.0513], ["N", "8b", 0.2183, 0.1241, 0.6552]], "relaxed_in": "r²SCAN", "starting_structure": "a measured one from the Crystallography Open Database"}, "ground_state": {"method": "r²SCAN", "program": "our DFT code", "energy_above_hull_meV_per_atom": 0, "magnetic_order": "none"}, "notes_on_the_results": {"notes": ["VASP then relaxed the perfect cell and eight of the defect's structures in DD-RSH-CAM, on the same lattice. The perfect cell's atoms moved by up to 0.10 Å, which gained 0.27 eV, and the defect's structures were given the same moves beforehand. The valence-band top is the perfect cell's highest level, moved by r²SCAN's step from its k-point to the true top. The gap of 8.13 eV is DD-RSH-CAM's by our DFT code on r²SCAN's structure, less the 0.11 eV by which relaxing narrowed it at the cell's k-point. DD-RSH-CAM's share of exact exchange falls from 100% at short range to 31% at long range, which is the inverse of the crystal's electronic permittivity, and is half way between at 0.3 Å.", "With r²SCAN, VASP also relaxed the states that are stable or nearly so in a larger supercell, of 160 atoms whose images lie 13.2 Å apart, and corrected them likewise. That changed their energies by +0.18 eV at +3, +0.04 eV at +1, −0.17 eV at −2 and −0.33 eV at −3. DD-RSH-CAM wasn't run in that cell, and its energies at those charges are given the same changes. A still larger cell might move a level by up to as much again, either way.", "As the Fermi level rises through the gap, the defect's charge goes from +3 to +1, then −1, then −2, then −3. (+3/+1) lies 2.17 eV above the valence-band top and 5.97 eV below the conduction-band bottom. It takes more than one electron at once (negative U), and there the charge +2 lies 0.66 eV higher. (+1/−1) lies 3.06 eV above the valence-band top and 5.07 eV below the conduction-band bottom. It takes more than one electron at once, but there the charge 0 lies 0.05 eV higher, so near that a negative U isn't shown. (−1/−2) lies 3.57 eV above the valence-band top and 4.56 eV below the conduction-band bottom. (−2/−3) lies 4.21 eV above the valence-band top and 3.92 eV below the conduction-band bottom.", "Counting from the valence-band top, the study from r²SCAN's energies, in HSE06's gap of 6.6 eV, has (+3/+1) unsettled at 1.03 eV; (+1/−2) unsettled at 2.12 eV; (−2/−3) at 3.54 eV. That puts (−2/−3) 3.06 eV below HSE06's conduction-band bottom. That study's energy at a charge of −2 isn't plain r²SCAN's, whose self-interaction tends to spread a carrier. The trapped hole's energy is taken from its orbital, as calculated in the same structure without that carrier. Not all of that study's levels are settled.", "At a charge of −3, it has 1 O at 1.99 Å and 3 N at 2.09 to 2.16 Å, where Si had 1 O at 1.61 Å and 3 N at 1.72 Å, and lies 0.3 Å off the site, and one O atom has moved 0.8 Å away from the defect's site. At a charge of −2, with one unpaired electron and 80% of the atoms' spin on one N, it has 1 O at 2.02 Å and 3 N at 2.25 to 2.44 Å, where Si had 1 O at 1.61 Å and 3 N at 1.72 Å (of which 1 N is now 3.58 Å away), and lies 1.7 Å off the site. At a charge of −1, with two unpaired electrons and 80% of the atoms' spin on two N, it has 1 O at 2.04 Å and 3 N at 2.41 to 2.53 Å, where Si had 1 O at 1.61 Å and 3 N at 1.72 Å (of which 1 N is now 3.79 Å away), and lies 2.0 Å off the site. At a charge of +1, it has 2 O at 2.10 to 2.45 Å and 2 N at 2.52 to 2.57 Å, where Si had 1 O at 1.61 Å and 3 N at 1.72 Å (of which 3 N are now 3.08 to 3.75 Å away), and lies 3.0 Å off the site, and one N atom has moved 1.8 Å off its site, and two N have formed a bond of 1.30 Å. At a charge of +3, it has 2 O at 2.16 to 2.43 Å and 1 N at 2.66 Å, where Si had 1 O at 1.61 Å and 3 N at 1.72 Å (of which 3 N are now 3.12 to 3.97 Å away), and lies 2.5 Å off the site, and one N atom has moved 1.9 Å off its site, and two N have formed a bond of 1.29 Å.", "The defect's own relaxation in DD-RSH-CAM gained 0.19 eV at +3, 0.50 eV at +2, 0.11 eV at +1, 0.27 eV at 0, 0.22 eV at −1, 0.12 eV at −2 and 0.07 eV at −3. With self-interaction taken out, the study in r²SCAN traps a hole 3.54 eV from the valence-band top, at a charge of −2. Methods can differ by half an eV or more on such a carrier, even on one structure.", "At a charge of −2 the defect can capture an electron from the conduction-band bottom, which frees 3.92 eV. The atoms then move, by 7.8 amu^½ Å in mass-weighted distance, and give 1.73 eV to phonons, so the emission peaks at 2.19 eV. Of that relaxation, 0.35 eV is the correction for the cell's size, mostly for the ions' polarisation beyond it. The motion and its forces are only those within the cell. By the forces that set off that motion, the phonons' mean energy is 79 meV, and so the Huang–Rhys factor is 22. That makes the band 0.87 eV wide at half its height in the cold, and 0.91 eV at 300 K. The two states' parabolas cross 0.69 eV up, which is the classical barrier to capture without light. Any error in DD-RSH-CAM's gap passes into these energies. Stiff modes rule the phonons' mean energy, and far softer ones the atoms' motion, so that Huang–Rhys factor can't be trusted. This hybrid's light wasn't checked against measurement.", "Each charge's spin was chosen at a k-point that splits degenerate levels, and in PBEsol unless another came close there, so a higher one may be the true one. At a charge of −1, +1 and +3 it has moved so far that it is really an interstitial beside a vacancy. This Na has no valence electron left to give once the defect's charge is −3, so at +1 and +3 the further holes are on the host's atoms. Only the nearest neighbours are listed, so longer bonds may be left out.", "The larger supercell lowers the level (−1/−2) by 0.17 eV, or 2% of the gap. That move may be false, since the charge −1 wasn't run there and got no change. In our tests on nine oxides of Zn, Cd or main-group metals, DD-RSH-CAM's gap was always wider than the measured one, by 0.7 eV on average. So this gap may be too wide, and levels may lie nearer one edge or both than is given.", "This defect has no settled list of stable charges in r²SCAN or HSE06, so the functionals aren't compared on those, or on whether it has donor or acceptor levels. The one level that can be compared is (−2/−3): r²SCAN, HSE06 and DD-RSH-CAM put it 54%, 46% and 52% of the way up their gaps, and differ by 8% of the gap. Levels that aren't settled in r²SCAN or HSE06 are left out of this comparison, and the functionals may differ more on those. These results aren't independent: each hybrid starts from r²SCAN's structures and spins and tries no other charge, and r²SCAN takes HSE06's band edges.", "Across a series of dopants on Si's site in this crystal, r²SCAN, HSE06 and DD-RSH-CAM mostly agree on the trend of the levels that all three give as values. Among 9 dopants, 36 pairs of those levels have the same charges and lie at least 5% of the gap apart in some functional, and all three put 34 of these pairs in the same order. That leaves out any level that one of them doesn't settle, on which they may agree less. On whether a dopant can turn positive, negative, both or neither anywhere in the gap, they agree for 6 of the 7 whose stable charges all three give."]}, "run_times": {"this_property": ["Our DFT code, r²SCAN DFPT permittivity and Born charges with their ground state (10 atoms, 72 k-points, further k-points of its own for the field's response): 9 s on 4 vCPUs (AMD EPYC).", "Our DFT code, RPA@r²SCAN dielectric matrix at one q-point with its ground state (10 atoms, 6 k-points, 1,065 empty bands, 150 eV screening cutoff): 17 s on 16 vCPUs (AMD EPYC).", "Our DFT code, DD-RSH-CAM single point (10 atoms, 60 k-points): 16 s on 16 vCPUs (AMD EPYC).", "Our DFT code, DD-RSH-CAM's screened stand-in single point with band energies (10 atoms, 60 k-points, bands at 2 k-points): 23 s on 16 vCPUs (AMD EPYC).", "Our DFT code, r²SCAN single point (10 atoms, 72 k-points): 4 s on 4 vCPUs (AMD EPYC).", "Our DFT code, HSE06 single point with band energies (10 atoms, 60 k-points, bands at 2 k-points): 28 s on 16 vCPUs (AMD EPYC).", "Our DFT code, r²SCAN single point with band energies (10 atoms, 180 k-points, bands at 4 k-points): 5 s on 4 vCPUs (AMD EPYC).", "Our DFT code, r²SCAN DFPT Γ-point phonons, permittivity and Born charges with their ground state (10 atoms, 72 k-points, further k-points of its own for the field's response): 14 s on 16 vCPUs (AMD EPYC).", "pydefect, finite-size charge corrections, 90 runs: 1 to 4 s each on 4 vCPUs, summing to 3.5 min.", "Its runs, timed or not, include those on the perfect crystal, and the semilocal search for the defect's structures."]}}